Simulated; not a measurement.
{"formula": "Ba4TeSeI2", "space_group": "P2/m", "property": "orbital make-up of the electronic states", "method": {"name": "r²SCAN+rVV10, with Löwdin's projections of the states", "program": "our DFT code", "known_error": "In our tests on 61 crystals, our DFT code and VASP agreed within 0.05 eV on a centre and 1 point on a share nine times in ten, but another choice of orbitals often changes a share by 10 to 60% of itself, and typically moves a centre by 0.1 eV, or by 0.3 for an early metal's d and 0.7 for a metal's p."}, "notes": ["Our DFT code projects the states on free atoms' orbitals, made orthogonal by Löwdin's method, and our own script averages over energy, so counts and shares are approximate.", "A shell's centre is the mean energy of the middle 80% of its filled states, over all its element's atoms, and its marks are the means around their 10% and 90% points. Its count includes its share of the bonds, so a formally empty shell has one too.", "Energies are from the Fermi level, and states are counted down to −17 eV. A shell may have gaps between its marks, so its centre is a mean and needn't be a level. Weight in a distant band can pull a mark far out, and the centre too.", "Densities of states are of both spins, and are converged to about 5%, except beside narrow peaks and in dips. Those at the Fermi level are averaged over about 0.1 eV, so beside a steep edge they take in its tail.", "The rest of the states lies in shells that aren't named, such as most elements' outer s, or in no orbital, as between the atoms. Most metals' empty p shells aren't projected on, so their neighbours' counts and shares take in part of that weight.", "The empty d shell of Ba is projected on for the shares, and not for the counts.", "The d shell of Ba is wide enough to take in part of the neighbours' states, so its weight at the Fermi level can be too high.", "These states are calculated without spin–orbit coupling, which would split Ba 5p, I 5p, Se 4p and Te 5p."], "structure": {"cell": {"a": 8.386, "b": 4.833, "c": 8.462, "beta": 109.23}, "sites": [["Ba", "2m", 0.2704, 0, 0.7788], ["Ba", "2n", 0.2543, 0.5, 0.2289], ["Te", "1a", 0, 0, 0], ["Se", "1e", 0.5, 0.5, 0], ["I", "1f", 0, 0.5, 0.5], ["I", "1g", 0.5, 0, 0.5]], "relaxed_in": "r²SCAN+rVV10", "starting_structure": "a calculated one from the Alexandria database"}, "values": {"filled_shells": {"Ba 5p": {"electrons_per_atom": 6.0, "centre_eV": -15.02, "lower_mark_eV": -15.5, "upper_mark_eV": -14.4}, "Te 5s": {"electrons_per_atom": 1.8, "centre_eV": -11.83, "lower_mark_eV": -13.5, "upper_mark_eV": -11.8}, "Te 5p": {"electrons_per_atom": 5.4, "centre_eV": -3.61, "lower_mark_eV": -4.2, "upper_mark_eV": -3.4}, "Se 4p": {"electrons_per_atom": 5.4, "centre_eV": -3.89, "lower_mark_eV": -4.3, "upper_mark_eV": -3.6}, "I 5p": {"electrons_per_atom": 5.7, "centre_eV": -5.6, "lower_mark_eV": -6.0, "upper_mark_eV": -5.2}}, "states_at_the_fermi_level_per_eV_per_atom": 0.46, "mean_states_per_eV_per_atom_in_ranges_from_the_fermi_level": {"−1.5 to 0 eV": 0.17, "−0.3 to 0 eV": 0.43, "0 to 0.3 eV": 0.46, "0 to 1.5 eV": 0.73}, "shares_at_the_fermi_level_percent": {"Ba 5d": 89, "I 5p": 2, "Te 5p": 1, "Se 4p": 1, "the rest": 6}, "states_at_the_fermi_level_per_eV_per_atom_of_its_element": {"Ba 5d": 0.83, "Te 5s": 0.001, "Te 5p": 0.048, "Se 4p": 0.031, "I 5p": 0.041}}, "ground_state": {"method": "r²SCAN+rVV10", "program": "our DFT code", "energy_above_hull_meV_per_atom": 6, "magnetic_order": "none"}, "notes_on_the_results": {"notes": ["Within 1.5 eV of the Fermi level the density of states, per eV and atom and averaged over about 0.1 eV, is highest (1.02) at +1.45 eV. Unaveraged, it is under 0.002, as in a gap or a very light band, from about −3.21 to −0.91 eV."]}, "run_times": {"this_property": ["Our DFT code, r²SCAN+rVV10 single point with density of states, 2 runs (8 atoms, 200 k-points, 1,134-point k-mesh for the density of states): 1.7 to 1.8 min each on 16 vCPUs (Intel Xeon).", "Of these, the runs added for the analysis of the shells (methods run: r²SCAN+rVV10) used 27 vCPU-minutes.", "Of these, the runs added for the analysis of the Fermi level (methods run: r²SCAN+rVV10) used 28 vCPU-minutes.", "A calculation may also rest on runs that weren't added for it."]}}